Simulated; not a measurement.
{"series": "A surface atom hands back one end group and leaves with two (the surface: Ge(100)-(2×1), with one H on each dimer atom; the site: 1; the atom's end groups: X₃; the atom's bonds to the solid: 1; the earlier steps: 2 × HX; the group that moves: X)", "what_changes": "the halogen X", "about": "These values are gathered from the members' own records, and the series may have further members that aren't given here. A pair of members is compared in the methods that have both. The methods disagree on it if two put it in opposite orders, each by more than any stated margin, and it's otherwise too close to tell if one is within that margin. Signs are counted likewise. A percentage is null where the mean size is within the margin. Agreement between methods doesn't show that they're right.", "quantities": [{"quantity": "the barrier from the lowest earlier minimum on the surface to the saddle, in eV", "methods_and_checks": ["Plane-wave PAW DFT on slabs in VASP 6.6.1, with no zero-point terms. A learned potential proposed the structures, r²SCAN+rVV10 converged them, and any other method is a single point on those. Against seven measured activation energies of eliminations from silanes, halodisilanes and germanes in the gas, r²SCAN+rVV10 with zero-point terms was off by 0.18 eV on average (8%), and missed our mark on the changes between like reactions (0.28 eV off, or about 100% of their mean size). On those molecules ωB97M-V (7%) and CCSD(T) (5%) met our marks. Taking SiF₂, SiCl₂, GeCl₂ or GeBr₂ out of a whole dimer on a perfect (100) terrace needed about twice the energy that their measured desorption temperatures imply (2.1 eV or 93% more, for an assumed prefactor of 10¹⁴ per second), which missed our mark, so a real face probably loses them by another route. These checks, and any counts of repeated searches, are from calculations in our DFT code, another code. The quickest 26 of 28 steps that were searched afresh in both codes had the same sort of outcome, though in one a search found only a part of the path. Their r²SCAN+rVV10 barriers and other energies differed by a mean 0.018 eV (under 2%), and by at most 0.05 eV but for two reaction energies (0.13 and 0.28 eV), whose searches probably found different products. The other 2 weren't compared. RPBE has no dispersion term, so can put a state that dispersion binds, as it does a large adsorbed molecule, far too high. The methods' agreement is therefore also counted without it. A value “on a cluster” is a hybrid's on the slab, corrected to the named method on a cluster that is cut from it, and so isn't independent of that hybrid's."], "members": [{"member": "F", "note": "Earlier steps left its group in a pit, and the value includes the relief of any strain there.", "r²SCAN+rVV10": 1.03, "HSE06-D3(BJ)": 1.13, "rev-vdW-DF2": 0.75, "RPBE": 0.7, "ωB97M-V on a cluster": 1.05}, {"member": "Cl", "note": "Earlier steps left its group in a pit, and the value includes the relief of any strain there.", "r²SCAN+rVV10": 0.83, "HSE06-D3(BJ)": 0.88, "rev-vdW-DF2": 0.56, "RPBE": 0.62, "ωB97M-V on a cluster": 0.87}, {"member": "Br", "note": "Only a part of the step has a saddle. Earlier steps left its group in a pit, and the value includes the relief of any strain there."}, {"member": "I", "note": "Earlier steps left its group in a pit, and the value includes the relief of any strain there.", "r²SCAN+rVV10": 0.59, "HSE06-D3(BJ)": 0.57, "rev-vdW-DF2": 0.41, "RPBE": 0.48, "ωB97M-V on a cluster": 0.6}], "agreement": {"margin": 0.03, "all methods but RPBE and ωB97M-V on a cluster": {"on_each_member's_sign": {"agree": 3, "disagree": 0}, "on_each_pair's_order": {"agree": 3, "disagree": 0}}, "all methods": {"on_each_member's_sign": {"agree": 3, "disagree": 0}, "on_each_pair's_order": {"agree": 3, "disagree": 0}}, "HSE06-D3(BJ) against r²SCAN+rVV10": {"on_each_member's_sign": {"agree": 3, "disagree": 0}, "on_each_pair's_order": {"agree": 3, "disagree": 0}, "mean_difference": 0.0433, "mean_absolute_difference_as_percent_of_the_mean_size": 6.9, "mean_absolute_difference_in_changes_between_members_as_percent_of_their_mean_size": 27.3}, "rev-vdW-DF2 against r²SCAN+rVV10": {"on_each_member's_sign": {"agree": 3, "disagree": 0}, "on_each_pair's_order": {"agree": 3, "disagree": 0}, "mean_difference": -0.243, "mean_absolute_difference_as_percent_of_the_mean_size": 29.8, "mean_absolute_difference_in_changes_between_members_as_percent_of_their_mean_size": 22.7}, "RPBE against r²SCAN+rVV10": {"on_each_member's_sign": {"agree": 3, "disagree": 0}, "on_each_pair's_order": {"agree": 3, "disagree": 0}, "mean_difference": -0.217, "mean_absolute_difference_as_percent_of_the_mean_size": 26.5, "mean_absolute_difference_in_changes_between_members_as_percent_of_their_mean_size": 50.0}, "ωB97M-V on a cluster against r²SCAN+rVV10": {"on_each_member's_sign": {"agree": 3, "disagree": 0}, "on_each_pair's_order": {"agree": 3, "disagree": 0}, "mean_difference": 0.0233, "mean_absolute_difference_as_percent_of_the_mean_size": 2.9, "mean_absolute_difference_in_changes_between_members_as_percent_of_their_mean_size": 6.8}}}, {"quantity": "the largest rise on the whole way from the reactants to the products, any desorption included, in eV", "methods_and_checks": ["Plane-wave PAW DFT on slabs in VASP 6.6.1, with no zero-point terms. A learned potential proposed the structures, r²SCAN+rVV10 converged them, and any other method is a single point on those. Against seven measured activation energies of eliminations from silanes, halodisilanes and germanes in the gas, r²SCAN+rVV10 with zero-point terms was off by 0.18 eV on average (8%), and missed our mark on the changes between like reactions (0.28 eV off, or about 100% of their mean size). On those molecules ωB97M-V (7%) and CCSD(T) (5%) met our marks. Taking SiF₂, SiCl₂, GeCl₂ or GeBr₂ out of a whole dimer on a perfect (100) terrace needed about twice the energy that their measured desorption temperatures imply (2.1 eV or 93% more, for an assumed prefactor of 10¹⁴ per second), which missed our mark, so a real face probably loses them by another route. These checks, and any counts of repeated searches, are from calculations in our DFT code, another code. The quickest 26 of 28 steps that were searched afresh in both codes had the same sort of outcome, though in one a search found only a part of the path. Their r²SCAN+rVV10 barriers and other energies differed by a mean 0.018 eV (under 2%), and by at most 0.05 eV but for two reaction energies (0.13 and 0.28 eV), whose searches probably found different products. The other 2 weren't compared. RPBE has no dispersion term, so can put a state that dispersion binds, as it does a large adsorbed molecule, far too high. The methods' agreement is therefore also counted without it. A value “on a cluster” is a hybrid's on the slab, corrected to the named method on a cluster that is cut from it, and so isn't independent of that hybrid's."], "members": [{"member": "F", "note": "Earlier steps left its group in a pit, and the value includes the relief of any strain there.", "r²SCAN+rVV10": 1.23, "HSE06-D3(BJ)": 1.23, "rev-vdW-DF2": 0.87, "RPBE": 0.7, "ωB97M-V on a cluster": 1.05}, {"member": "Cl", "note": "Earlier steps left its group in a pit, and the value includes the relief of any strain there.", "r²SCAN+rVV10": 1.16, "HSE06-D3(BJ)": 1.3, "rev-vdW-DF2": 0.91, "RPBE": 0.62, "ωB97M-V on a cluster": 1.09}, {"member": "Br", "note": "Earlier steps left its group in a pit, and the value includes the relief of any strain there.", "r²SCAN+rVV10": 1.09, "HSE06-D3(BJ)": 1.29, "rev-vdW-DF2": 0.88, "RPBE": 0.56, "ωB97M-V on a cluster": 1.08}, {"member": "I", "note": "Earlier steps left its group in a pit, and the value includes the relief of any strain there.", "r²SCAN+rVV10": 1.01, "HSE06-D3(BJ)": 1.32, "rev-vdW-DF2": 0.86, "RPBE": 0.48, "ωB97M-V on a cluster": 1.08}], "agreement": {"margin": 0.03, "all methods but RPBE and ωB97M-V on a cluster": {"on_each_member's_sign": {"agree": 4, "disagree": 0}, "on_each_pair's_order": {"agree": 0, "disagree": 3, "too_close_to_tell": 3}}, "all methods": {"on_each_member's_sign": {"agree": 4, "disagree": 0}, "on_each_pair's_order": {"agree": 0, "disagree": 3, "too_close_to_tell": 3}}, "HSE06-D3(BJ) against r²SCAN+rVV10": {"on_each_member's_sign": {"agree": 4, "disagree": 0}, "on_each_pair's_order": {"agree": 0, "disagree": 3, "too_close_to_tell": 3}, "mean_difference": 0.163, "mean_absolute_difference_as_percent_of_the_mean_size": 14.5, "mean_absolute_difference_in_changes_between_members_as_percent_of_their_mean_size": 135.6}, "rev-vdW-DF2 against r²SCAN+rVV10": {"on_each_member's_sign": {"agree": 4, "disagree": 0}, "on_each_pair's_order": {"agree": 1, "disagree": 1, "too_close_to_tell": 4}, "mean_difference": -0.242, "mean_absolute_difference_as_percent_of_the_mean_size": 21.6, "mean_absolute_difference_in_changes_between_members_as_percent_of_their_mean_size": 91.8}, "RPBE against r²SCAN+rVV10": {"on_each_member's_sign": {"agree": 4, "disagree": 0}, "on_each_pair's_order": {"agree": 6, "disagree": 0}, "mean_difference": -0.532, "mean_absolute_difference_as_percent_of_the_mean_size": 47.4, "mean_absolute_difference_in_changes_between_members_as_percent_of_their_mean_size": 4.1}, "ωB97M-V on a cluster against r²SCAN+rVV10": {"on_each_member's_sign": {"agree": 4, "disagree": 0}, "on_each_pair's_order": {"agree": 0, "disagree": 1, "too_close_to_tell": 5}, "mean_difference": -0.0475, "mean_absolute_difference_as_percent_of_the_mean_size": 7.3, "mean_absolute_difference_in_changes_between_members_as_percent_of_their_mean_size": 111.0}}}, {"quantity": "the reaction energy, in eV", "methods_and_checks": ["Plane-wave PAW DFT on slabs in VASP 6.6.1, with no zero-point terms. A learned potential proposed the structures, r²SCAN+rVV10 converged them, and any other method is a single point on those. Against seven measured activation energies of eliminations from silanes, halodisilanes and germanes in the gas, r²SCAN+rVV10 with zero-point terms was off by 0.18 eV on average (8%), and missed our mark on the changes between like reactions (0.28 eV off, or about 100% of their mean size). On those molecules ωB97M-V (7%) and CCSD(T) (5%) met our marks. Taking SiF₂, SiCl₂, GeCl₂ or GeBr₂ out of a whole dimer on a perfect (100) terrace needed about twice the energy that their measured desorption temperatures imply (2.1 eV or 93% more, for an assumed prefactor of 10¹⁴ per second), which missed our mark, so a real face probably loses them by another route. These checks, and any counts of repeated searches, are from calculations in our DFT code, another code. The quickest 26 of 28 steps that were searched afresh in both codes had the same sort of outcome, though in one a search found only a part of the path. Their r²SCAN+rVV10 barriers and other energies differed by a mean 0.018 eV (under 2%), and by at most 0.05 eV but for two reaction energies (0.13 and 0.28 eV), whose searches probably found different products. The other 2 weren't compared. RPBE has no dispersion term, so can put a state that dispersion binds, as it does a large adsorbed molecule, far too high. The methods' agreement is therefore also counted without it. A value “on a cluster” is a hybrid's on the slab, corrected to the named method on a cluster that is cut from it, and so isn't independent of that hybrid's."], "members": [{"member": "F", "note": "Earlier steps left its group in a pit, and the value includes the relief of any strain there.", "r²SCAN+rVV10": 1.23, "HSE06-D3(BJ)": 1.23, "rev-vdW-DF2": 0.87, "RPBE": 0.17, "ωB97M-V on a cluster": 1.0}, {"member": "Cl", "note": "Earlier steps left its group in a pit, and the value includes the relief of any strain there.", "r²SCAN+rVV10": 1.16, "HSE06-D3(BJ)": 1.3, "rev-vdW-DF2": 0.91, "RPBE": -0.04, "ωB97M-V on a cluster": 1.09}, {"member": "Br", "note": "Earlier steps left its group in a pit, and the value includes the relief of any strain there.", "r²SCAN+rVV10": 1.09, "HSE06-D3(BJ)": 1.29, "rev-vdW-DF2": 0.88, "RPBE": -0.15, "ωB97M-V on a cluster": 1.08}, {"member": "I", "note": "Earlier steps left its group in a pit, and the value includes the relief of any strain there.", "r²SCAN+rVV10": 1.01, "HSE06-D3(BJ)": 1.32, "rev-vdW-DF2": 0.86, "RPBE": -0.29, "ωB97M-V on a cluster": 1.08}], "agreement": {"margin": 0.03, "all methods but RPBE and ωB97M-V on a cluster": {"on_each_member's_sign": {"agree": 4, "disagree": 0}, "on_each_pair's_order": {"agree": 0, "disagree": 3, "too_close_to_tell": 3}}, "all methods": {"on_each_member's_sign": {"agree": 1, "disagree": 3}, "on_each_pair's_order": {"agree": 0, "disagree": 3, "too_close_to_tell": 3}}, "HSE06-D3(BJ) against r²SCAN+rVV10": {"on_each_member's_sign": {"agree": 4, "disagree": 0}, "on_each_pair's_order": {"agree": 0, "disagree": 3, "too_close_to_tell": 3}, "mean_difference": 0.163, "mean_absolute_difference_as_percent_of_the_mean_size": 14.5, "mean_absolute_difference_in_changes_between_members_as_percent_of_their_mean_size": 135.6}, "rev-vdW-DF2 against r²SCAN+rVV10": {"on_each_member's_sign": {"agree": 4, "disagree": 0}, "on_each_pair's_order": {"agree": 1, "disagree": 1, "too_close_to_tell": 4}, "mean_difference": -0.242, "mean_absolute_difference_as_percent_of_the_mean_size": 21.6, "mean_absolute_difference_in_changes_between_members_as_percent_of_their_mean_size": 91.8}, "RPBE against r²SCAN+rVV10": {"on_each_member's_sign": {"agree": 1, "disagree": 3}, "on_each_pair's_order": {"agree": 6, "disagree": 0}, "mean_difference": -1.2, "mean_absolute_difference_as_percent_of_the_mean_size": 106.9, "mean_absolute_difference_in_changes_between_members_as_percent_of_their_mean_size": 104.1}, "ωB97M-V on a cluster against r²SCAN+rVV10": {"on_each_member's_sign": {"agree": 4, "disagree": 0}, "on_each_pair's_order": {"agree": 0, "disagree": 3, "too_close_to_tell": 3}, "mean_difference": -0.06, "mean_absolute_difference_as_percent_of_the_mean_size": 8.5, "mean_absolute_difference_in_changes_between_members_as_percent_of_their_mean_size": 131.5}}}]}